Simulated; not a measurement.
{"formula": "Y6RhZn", "space_group": "I4/mmm", "property": "Bader charges", "method": {"name": "r²SCAN, with Bader's analysis of the density", "program": "our DFT code", "known_error": "In our tests on over 100 crystals, our DFT code's and VASP's mean charges of an element differed by 0.01 e in the median, and by about 0.3 e at most, in perchlorates, where our DFT code's match a calculation with all the electrons."}, "notes": ["Sites are numbered by element in the order of the structure's list, and are given only where an element's atoms differ by 0.05 e or more.", "A Bader charge is not an oxidation state: in a salt it's usually smaller, and in an alloy it also counts how the atoms share the space.", "Our own script averages the atoms' charges, and gives any maximum of the density on a bond between two like atoms of a non-metal or metalloid to those atoms.", "Electrons between the atoms, as in an electride, count as an atom's unless the density has a maximum there.", "The remaining notes are on the crystal's structure and ground state.", "r²SCAN can give a metal moments that are too large, or that the real one lacks, and can choose the wrong order."], "caution": "The crystal's structure or ground state is in some doubt; see the notes after the results.", "structure": {"cell": {"a": 4.994, "c": 17.671}, "sites": [["Y", "4e", 0, 0, 0.2524], ["Y", "8g", 0, 0.5, 0.0951], ["Rh", "2a", 0, 0, 0], ["Zn", "2b", 0, 0, 0.5]], "relaxed_in": "r²SCAN", "starting_structure": "a calculated one from the Alexandria database"}, "values": {"mean_charges_e": {"Y": 0.68, "Rh": -2.45, "Zn": -1.65}, "charges_of_unlike_sites_e": {"Y1": -0.03, "Y2": 1.04}, "mean_basin_volumes_Å3": {"Y": 26.3, "Rh": 34.2, "Zn": 28.5}}, "ground_state": {"method": "r²SCAN", "program": "our DFT code", "energy_above_hull_meV_per_atom": 88, "magnetic_order": "antiferromagnetic"}, "notes_on_the_results": {"notes": ["The remaining notes are on the crystal's structure and ground state.", "In its magnetic order, a distortion strains the crystal by up to 0.5% and shifts atoms by up to 0.04 Å, which is averaged out in the structure that is given."]}, "run_times": {"this_property": ["Our DFT code, r²SCAN single point with Bader charges (16 atoms, 288 k-points, spin-polarised): 4.5 min on 16 vCPUs (Intel Xeon)."]}}